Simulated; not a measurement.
{"property": "capture of carriers at a defect's level", "host": "β-Ga₂O₃", "formula": "Ga2O3", "space_group": "C2/m", "defect": "Ge on a site of Ga next to Zn on a site of Ga", "symbol": "Ge_Ga–Zn_Ga", "level": "(+1/0)", "lies_on": "site 1 of Ga's 2 kinds (4 O at a mean 1.84 Å in the crystal) and site 1 of Ga's 2 kinds (4 O at a mean 1.84 Å in the crystal)", "series": ["Capture at the levels of Ge_Ga–Zn_Ga in β-Ga₂O₃", "Capture at the (+1/0) level of Ge_Ga in β-Ga₂O₃, alone and with a neighbouring defect", "Capture at the (+1/0) level of Zn_Ga in β-Ga₂O₃, alone and with a neighbouring defect"], "method": "Every value is calculated by DFT, and not measured, in our plane-wave PAW DFT code. Each is under its method's name: the screened hybrid HSE06; DD-r²SCAN, which is r²SCAN with a share of 1/ε∞ = 0.265 of unscreened exact exchange; the middle-range hybrid HISS; or plain r²SCAN, whose gap is too narrow. The cell has 170 sites, on r²SCAN's lattice, with one mean-value k-point and smooth cutoffs centred on 510 eV (HSE06 and HISS) and 540 eV (DD-r²SCAN and r²SCAN). Each charge's start came from a search of many sites, shapes and spins in r²SCAN and HSE06, on an earlier build. HSE06 relaxed those starts. To find two states that a downhill path joins, one charge's structure is then given the other charge and relaxed. Each method relaxed both states at those spins, and followed each along the line through the minima, with closed shells kept unpolarised. Lower electronic states were searched for at both minima's structures, and not at the other points. The points take a looser SCF tolerance than the default, which moved a test's energy by under 0.2 meV. Where the carrier leaves its orbital on the defect, the difference of the two curves is extended as a straight line. Levels have Kumagai and Oba's correction (Phys. Rev. B 89, 195205), and count from that method's own band edges. The ions beyond the cell are added, as a second vibration that a point charge displaces, to the relaxation energies, Huang–Rhys factors, light, barriers and cross-sections. Cross-sections follow Alkauskas, Yan and Van de Walle (Phys. Rev. B 90, 075202), on each method's anharmonic curves. All take HSE06's electron–phonon coupling with the bands within 26 meV of the edge, uncorrected for the cell's charge, and a point charge's Sommerfeld factor at HSE06's harmonic mean mass. That analysis is by our own code. There is no spin–orbit coupling, dispersion term, vibrational entropy or narrowing of the gap by vibrations.", "lab_check": {"result": "This kind missed most of the marks that were set before it was compared with measurements. Only its levels passed. The figures are HSE06's, mostly for Si, Ge and GaN, and no gate oxide or silicon nitride was checked.", "levels": "Passed in HSE06 and DD-r²SCAN, and missed in the other two. 55 of 57 were found, and missed by 0.13 eV on average (10% of the gap), and by up to 0.67. DD-r²SCAN's missed by 0.13, HISS's by 0.18 and r²SCAN's by 0.28. Differences within a host missed by 0.14 eV, which is 90% of their mean size, though those over 0.2 eV had the right sign in 93% of pairs. The only three in oxides (Ga₂O₃ and ZnO) were all about 0.4 eV too shallow (34 to 71% of their depth). HSE06's gaps of GaN and AlN are 8% too narrow, and the other hybrids' 5 to 16% too wide. Oxides' gaps may be further off.", "relaxation_energies": "Missed. 20 were too large by 0.17 eV on average (53% of the measured mean), as an offset and not a factor, and the other hybrids' were larger still. In GaN about 0.07 eV of that comes from how the measured ones are defined. Changes within a host were good to 28%, and those over 0.1 eV had the right sign in 96% of pairs. Ten phonon energies were 37% too low, largely as they leave out the ions beyond the cell.", "light": "Missed. All 16 energies were too low, by 0.45 eV on average (17%; DD-r²SCAN's missed by 12% and HISS's by 11%) and by up to 1.3 in ZnO, though changes over 0.2 eV within a host all had the right sign. Ten widths in GaN were within 11% on average, but their order was unreliable.", "cross_sections": "Missed badly. 30 of 44 got a value. The 16 that release under three times their relaxation energy were off by a median factor of 10, and by up to 10⁵. The other 14 were off by a median factor of about 6,000, and by up to 10¹⁰ or more, nearly all too low, as were all 7 at attractive centres.", "barriers": "Missed. The cross-sections' own had a value for only 11, which missed by 0.02 eV on average, or as much as their size. Of the 16 classical barriers on the curves, 8 were under 0.1 eV, and the rest were 0.12 to 2.3 eV. So a high barrier or a small cross-section here doesn't show that the real capture is slow."}, "known_error": "A random sample, of 69 levels of 25 defects, was repeated in HSE06 in a cell about twice as large, at one k-point. In gaps over 2 eV the levels moved by 0.3% of the gap on average, the relaxation energies by 1.5% of their mean and the barriers by 5% of theirs. In narrower gaps those were 1.3%, 7% and 27%, the last mostly in a few cases. Cross-sections typically moved under twofold, but at worst by over 10⁵ (in Ge). By the later, fuller set of those repeats, about one in nine distances between the minima, and one in seven Huang–Rhys factors, moved by 10% or more. Searching 26 crossings in all coordinates changed their barriers by about 20% of their mean, and lowered 5 by over 0.1 eV. In a small cell, VASP's HSE06 repeated 172 sums of the two relaxation energies to 0.3% of their mean in the wider gaps, and to 0.5% in the narrower. In one more it ended in another electronic state, and was 55% higher. A barrier that rests on an extended curve is rough. Searching 61 defects again, with three times the random moves, found a lower state at 7 of their 183 stable charges (4%).", "definitions": "Q is the mass-weighted distance along the straight line from the higher charge's minimum (x = 0) to the lower's (x = 1). A charge's relaxation energy is its energy at the other's structure above its own minimum. Its phonon energy is from the cell's curvature along Q about that minimum, and its Huang–Rhys factor counts the phonons in its relaxation. A barrier on the curves is the least classical energy at which the two states meet, with the carrier at its band's edge. Tunnelling or a crossing off the line can make a real activation energy far lower, and a repulsive centre's field adds to it. Marcus's is (released − λ)²/4λ, for the mean relaxation energy λ, where the two are within twofold. A capture is inverted if it releases more than the final charge's relaxation energy. Light's energies are vertical ones, between the level and that band's edge. They're given where they lie in the gap and both charges keep the carrier on the defect, and don't show that it glows. A width is at half height, for a Gaussian. It takes one vibration along the line for all those in the cell, and so is narrower than they would give wherever soft and stiff ones both take part. A cross-section is for direct capture by many phonons alone, into one final structure, and is the coefficient over √(3kT/m), with the density-of-states mass. It leaves out capture through excited or hydrogen-like states, other vibrations, Auger capture and light, so a real one can be far larger. The carrier is taken to be in its band, though many oxides trap holes by themselves. A host's atom between the sites, with an empty site beside it, has sometimes just swung aside by about 1 Å, with its bonds whole. A small v is a vacancy.", "notes_with_values_in_HSE06_unless_they_name_another_method": ["In this host HSE06 traps a hole with no defect, about 0.24 eV from its band's edge. So a defect binds one only by as much as its level is deeper than that."], "band_gap_eV": {"HSE06": 4.21, "DD-r²SCAN": 5.54, "HISS": 5.39, "r²SCAN": 3.02}, "level_above_valence_band_eV": {"HSE06": 0.71, "DD-r²SCAN": 1.46, "HISS": 1.26, "r²SCAN": 0.09}, "distance_between_the_minima_u½Å": {"HSE06": 2.38, "DD-r²SCAN": 2.62, "HISS": 2.72, "r²SCAN": 1.66}, "longest_move_of_an_atom_Å": {"HSE06": 0.24, "DD-r²SCAN": 0.2, "HISS": 0.19, "r²SCAN": 0.16}, "part_of_each_relaxation_energy_from_ions_beyond_the_cell_eV": 0.3, "states": [{"charge": 1, "net_spin_μB": 1, "structure_in_HSE06": "One Ge lies on a 4-fold site of Ga, with 4 O at 1.73 to 1.78 Å. One Zn lies on a 4-fold site of Ga, with 4 O at 1.87 to 2.01 Å. Those two atoms are 3.00 Å apart.", "relaxation_is_a_rough_one_from_an_extended_curve_in": "HSE06 and r²SCAN", "relaxation_energy_eV": {"HSE06": 0.99, "DD-r²SCAN": 1.18, "HISS": 1.27, "r²SCAN": 0.57}, "phonon_energy_meV": {"HSE06": 34, "DD-r²SCAN": 33, "HISS": 33, "r²SCAN": 27}, "Huang_Rhys_factor": {"HSE06": 24.0, "DD-r²SCAN": 30.0, "HISS": 33.0, "r²SCAN": 14.0}}, {"charge": 0, "net_spin_μB": 0, "structure_in_HSE06": "One Ge lies on a 4-fold site of Ga, with 4 O at 1.73 to 1.78 Å. One Zn lies on a 4-fold site of Ga, with 4 O at 1.91 to 1.97 Å. Those two atoms are 3.05 Å apart.", "relaxation_energy_eV": {"HSE06": 1.34, "DD-r²SCAN": 1.43, "HISS": 1.49, "r²SCAN": 0.84}, "phonon_energy_meV": {"HSE06": 39, "DD-r²SCAN": 39, "HISS": 39, "r²SCAN": 40}, "Huang_Rhys_factor": {"HSE06": 30.0, "DD-r²SCAN": 33.0, "HISS": 34.0, "r²SCAN": 17.0}}], "electron_capture": {"reaction": "Ge_Ga–Zn_Ga(+1) + e⁻ → Ge_Ga–Zn_Ga(0)", "centre": "attractive", "energy_released_eV": {"HSE06": 3.49, "DD-r²SCAN": 4.08, "HISS": 4.13, "r²SCAN": 2.94}, "Marcus's_barrier_eV": {"HSE06": 1.17, "DD-r²SCAN": 1.48, "HISS": 1.38, "r²SCAN": 1.78}, "emitted_light_eV": {"HSE06": 2.16, "DD-r²SCAN": 2.66, "HISS": 2.65, "r²SCAN": 2.1}, "its_width_at_0_K_eV": {"HSE06": 0.63, "DD-r²SCAN": 0.61, "HISS": 0.61, "r²SCAN": 0.56}, "absorbed_light_that_frees_the_carrier_eV": {"DD-r²SCAN": 5.26}, "doubts_on_the_cross_section": "The coupling along the line is very weak, as it is where symmetry forbids it, so other vibrations, or a band just past the edge, may carry the capture. An attractive centre often captures much faster through its hydrogen-like states.", "direct_multiphonon_cross_section_at_300_K_cm²": {"HSE06": 2.1e-24, "DD-r²SCAN": "under 1e-24", "HISS": "under 1e-24", "r²SCAN": 1.1e-24}, "in_HSE06": {"coupling_eV_per_u½Å": 0.0015, "coupling_taken_at": "Ge_Ga–Zn_Ga(+1)", "Sommerfeld_factor_at_300_K": 7.7, "coefficient_at_300_K_cm³_per_s": 4.7e-17, "cross_section_cm²": {"150 K": "under 1e-24", "450 K": 4e-23}, "its_activation_energy_near_300_K_eV": 0.17}}, "hole_capture": {"reaction": "Ge_Ga–Zn_Ga(0) + h⁺ → Ge_Ga–Zn_Ga(+1)", "centre": "neutral", "energy_released_eV": {"HSE06": 0.71, "DD-r²SCAN": 1.46, "HISS": 1.26, "r²SCAN": 0.09}, "barrier_rests_on_an_extended_curve_in": "HSE06, DD-r²SCAN and r²SCAN", "barrier_on_the_curves_eV": {"HSE06": 0.02, "DD-r²SCAN": 0.02, "HISS": 0.0}, "Marcus's_barrier_eV": {"HSE06": 0.04, "DD-r²SCAN": 0.0, "HISS": 0.0, "r²SCAN": 0.14}, "emitted_light_eV": {"DD-r²SCAN": 0.28}, "absorbed_light_that_frees_the_carrier_eV": {"HSE06": 2.05, "DD-r²SCAN": 2.89, "HISS": 2.74, "r²SCAN": 0.92}, "doubts_on_the_cross_section": "A value over 1.1e-14 cm² passes what s-wave scattering allows at 300 K, so it only shows that the capture is very fast.", "direct_multiphonon_cross_section_at_300_K_cm²": {"HSE06": 5.8e-15, "DD-r²SCAN": 9.2e-15, "HISS": 1.6e-14, "r²SCAN": 1.3e-16}, "its_range_among_the_hybrids_in_decades": 0.4, "in_HSE06": {"coupling_eV_per_u½Å": 0.022, "coupling_taken_at": "Ge_Ga–Zn_Ga(+1)", "Sommerfeld_factor_at_300_K": 1.0, "coefficient_at_300_K_cm³_per_s": 3.5e-08, "cross_section_cm²": {"150 K": 8.2e-15, "450 K": 4.7e-15}, "its_activation_energy_near_300_K_eV": -0.01}}, "agreement_between_methods": {"the_level_lies": {"in the gap's lower half": "HSE06, DD-r²SCAN, HISS and r²SCAN"}, "the_lower_barrier_on_the_curves_is": {"the hole's": "HSE06, DD-r²SCAN, HISS and r²SCAN"}, "the_electron's_capture_is": {"inverted": "HSE06, DD-r²SCAN, HISS and r²SCAN"}, "the_hole's_capture_is": {"not inverted": "HSE06, HISS and r²SCAN", "inverted": "DD-r²SCAN"}, "range_of_λ_among_the_hybrids_as_percent_of_its_mean": 17}, "atoms_in_HSE06": {"orbital_that_takes_the_carrier": "By Löwdin's projections at x = 0.5 and one k-point, which can make like atoms differ, it has 61% on O7 (mostly p) and 17% on O8 (mostly p), and 4% on the half of the atoms that is furthest from the defect.", "bonds_and_near_distances_that_change_most_Å_from_+1_to_0": ["O7–O8 2.41 → 2.81", "O7–Ga3 2.029 → 1.870", "Ga1–O7 1.907 → 1.803", "O7–Zn1 2.007 → 1.915", "Ga2–O8 2.012 → 1.944", "Ga3–O10 1.947 → 2.011", "Ga3–O9 2.063 → 2.108"], "columns": "atom | place at x = 0, in Å from the defect's middle | move to x = 1, in Å | moments at x = 0 and 1, in μB | Bader charges likewise", "nearest_atoms": ["Ge1 | 0.07 1.50 0.01 | 0.00 -0.01 0.00 | 0.00 0.00 | 2.51 2.51", "Zn1 | -0.07 -1.50 -0.01 | 0.09 -0.07 0.01 | 0.01 0.00 | 1.36 1.35", "O1 | 1.04 0.09 0.30 | 0.01 0.00 0.00 | 0.00 0.00 | -1.32 -1.32", "O2 | -0.40 1.50 -1.69 | 0.00 0.00 0.00 | 0.00 0.00 | -1.33 -1.33", "O3 | 1.00 2.98 0.27 | 0.00 0.00 -0.01 | 0.00 0.00 | -1.33 -1.33", "O4 | -1.23 1.51 1.22 | 0.00 0.01 -0.01 | 0.00 0.00 | -1.34 -1.34", "O5 | -0.42 -1.55 -1.84 | -0.01 0.01 0.00 | 0.01 0.00 | -1.32 -1.33", "O6 | -1.37 -1.54 1.40 | 0.02 0.00 0.00 | 0.00 0.00 | -1.33 -1.33", "O7 | 1.02 -3.11 0.48 | 0.07 -0.01 -0.15 | 0.68 0.00 | -0.87 -1.33", "Ga1 | -0.01 -4.65 0.02 | 0.09 0.07 0.00 | 0.01 0.00 | 1.98 1.97", "O8 | 0.51 -3.08 2.83 | -0.06 0.01 0.24 | 0.21 0.00 | -1.22 -1.34", "Ga2 | -1.50 -3.06 2.71 | 0.04 0.00 0.01 | 0.00 0.00 | 2.05 2.05", "O9 | 2.80 -1.54 2.03 | -0.02 0.02 0.01 | 0.00 0.00 | -1.34 -1.34", "Ga3 | 3.04 -3.07 0.66 | -0.10 -0.01 -0.05 | 0.01 0.00 | 2.05 2.04", "O10 | 4.87 -3.06 1.32 | -0.05 0.00 0.00 | 0.00 0.00 | -1.35 -1.34"]}, "curves_in_HSE06": {"columns": "x | Q in u½Å | the cell's energy in eV above its own minimum, of Ge_Ga–Zn_Ga(+1) | of Ge_Ga–Zn_Ga(0). Brackets mark a point that the curve leaves out, as one charge's electrons are changing their state there or before it, and a dash one that wasn't obtained.", "points": ["-1.60 | -3.82 | 2.638 | (7.058)", "-1.22 | -2.92 | 1.430 | 5.347", "-0.83 | -1.99 | 0.622 | 3.609", "-0.43 | -1.03 | 0.156 | 2.159", "0.00 | 0.00 | 0.000 | 1.042", "0.25 | 0.60 | 0.049 | 0.584", "0.50 | 1.19 | 0.186 | 0.259", "0.75 | 1.79 | 0.393 | 0.065", "1.00 | 2.38 | (0.631) | 0.000", "1.37 | 3.26 | (0.894) | 0.141", "1.76 | 4.19 | – | 0.605", "2.15 | 5.12 | – | 1.407", "2.55 | 6.08 | – | 2.610"]}, "host_crystal": {"primitive_cell_Å": ["0.0000 3.0398 0.0000", "-1.3888 0.0000 5.6410", "6.1283 -1.5199 0.0022"], "supercell_matrix": [[-2, -2, -1], [-4, 1, 0], [1, -1, -2]], "nearest_image_Å": 12.6, "means_over_directions_in_r²SCAN": {"optical_permittivity": 3.78, "static_permittivity": 11.0, "mean_longitudinal_optical_phonon_meV": 80}, "masses_of_one_band_and_valley_in_HSE06": {"electron": {"density_of_states": 0.27, "harmonic_mean": 0.27}, "hole": {"density_of_states": 3.7, "harmonic_mean": 3.6}}}, "run_times": ["HSE06 relaxation and search for lower electronic states in our DFT code, 3 runs (170 atoms): 34 to 42 s each on one H100.", "HSE06 in our DFT code: both charges' relaxations, the points of both curves, and the searches for lower electronic states (170 atoms): 217 s on one H100.", "HSE06 relaxation of the perfect supercell, and band edges in the primitive cell, in our DFT code (170 atoms): 19 s on one H200.", "HSE06 electron–phonon couplings with the band edges in our DFT code (170 atoms): 163 s on one H100.", "DD-r²SCAN in our DFT code: both charges' relaxations, the points of both curves, and the searches for lower electronic states (170 atoms): 256 s on one H100.", "DD-r²SCAN relaxation of the perfect supercell, and band edges in the primitive cell, in our DFT code (170 atoms): 17 s on one H200.", "HISS in our DFT code: both charges' relaxations, the points of both curves, and the searches for lower electronic states (170 atoms): 308 s on one H100.", "HISS relaxation of the perfect supercell, and band edges in the primitive cell, in our DFT code (170 atoms): 51 s on one H200.", "r²SCAN in our DFT code: both charges' relaxations, the points of both curves, and the searches for lower electronic states (170 atoms): 994 s on 32 vCPUs (Intel Xeon 6975P-C).", "r²SCAN relaxation of the perfect supercell, and band edges in the primitive cell, in our DFT code (170 atoms): 20 s on 32 vCPUs (AMD EPYC)."]}